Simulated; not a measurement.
{"material": "amorphous SiO₂/largely crystalline HfO₂ with an oxide layer of 75% V and 25% Lu", "family": "dipole layers between amorphous silica and largely crystalline hafnia", "design": {"dopant": "Lu", "codopant": "V", "share": 75}, "added_cations_1e14_per_cm2": {"Lu": 1.81, "V": 5.44}, "method": "Learned potentials made this structure. NEP89 quenched the two films, and PET-MAD relaxed them, and then, with every mass set to 25 u, melted the middle of the stack at 5000 K, held it at 3200 K for 4.5 ps, cooled it to 1400 K in 9 ps and then to 100 K, and relaxed it. r²SCAN at 500 eV (PAW, Γ point, dipole correction) then relaxed it for up to 12 steps, towards 0.12 eV/Å. Atoms tagged 0 stayed where the potentials put them, and those tagged 2 moved as one body. The undoped stacks' and crystalline oxides' values were calculated beforehand in the DFT code, with the same PAW files. A threshold shift is the vacuum step of a blank, which is the same stack with a layer of HfO₂, less this stack's.", "check_against_measurements": "This method missed its check: for six elements, differences between mean shifts were 0.32 V off, where 0.25 was allowed and predicting no change gives 0.44. That supports a large change's direction, and not its size. The other quantities are unchecked. No measured shift was compared for Lu. No measured shift was compared for V.", "limits": "There is no silicon channel, gate metal or fixed charge, and the layer was put at the interface by hand. The potentials have no explicit long-range electrostatics. PET-MAD's energies favour large dipoles more than r²SCAN's do, so it probably exaggerates differences between layers. The slab's free faces can set its gap. The melt's height is fixed by an assumed volume for each oxide, which the added thickness mostly repeats.", "note": "This is one small glass. Its step scatters from glass to glass by 0.6 to 1.2 V, depending on the layer, so only the mean of many is a prediction. A state's shares are as the DFT code divides it among the atoms, and another division would give other shares.", "zero_of_the_shifts": "The blank only adds HfO₂ to HfO₂, which should shift nothing, yet its vacuum step lies 0.26 ± 0.05 V from that of the stack with no layer, for an unknown cause. So the zero of these shifts is unsure by about that much, and those from the blank were mostly more negative than the measured ones. This layer's mean shift is negative from the blank and positive from the stack with no layer, so the calculation doesn't show which way it moves a threshold.", "threshold_shift_of_all_cells_V": {"mean": -0.112, "standard_error": 0.066, "cells": 127, "mean_from_the_stack_with_no_layer": 0.15}, "r2SCAN": {"vacuum_step_hafnia_less_silica_eV": -1.233, "slab_gap_eV": 1.999, "highest_filled_state_shares": {"O": 0.93, "Si": 0.0, "Hf": 0.04, "V": 0.01, "Lu": 0.02}, "lowest_empty_state_shares": {"O": 0.27, "Si": 0.0, "Hf": 0.02, "V": 0.7, "Lu": 0.01}, "threshold_shift_V": -0.181, "largest_force_left_eV_per_angstrom": 0.37, "dopants": {"Lu": {"effective_coordination_number": 5.12, "oxygen_bond_angstrom": 2.17, "share_of_its_oxygens_on_Si": 0.09, "share_of_its_oxygens_on_Hf": 0.55}, "V": {"effective_coordination_number": 3.9, "oxygen_bond_angstrom": 1.722, "share_of_its_oxygens_on_Si": 0.12, "share_of_its_oxygens_on_Hf": 0.67}}, "Si_O_Si_bridges": 45, "oxygens_on_one_Si": 6, "O_O_bonds": 0}, "structure_from_the_learned_potentials": {"cell_angstrom": [10.5, 10.5, 30.0], "elements": "O O O O O Si Si O Si Si Si O Si Si O O O Si O Si Si O O Si Si Si O O O O O Si O O O O O O O O Si O O O Si O O O O O O O O Si O O O Si Si O Si Si Si O Si O Si O O O O O Hf O O O Hf O Hf O O O O O O O Hf O O O Hf Hf O O O O Hf O O O O O O Hf Hf O Hf O Hf O O Hf O O Hf Hf O O Hf O Hf O Hf O Hf O Hf O O Hf O Hf O O Hf O O O O O O O Hf Hf O V V O O O O O Lu O O V O O O O V V O O V O O O Lu O", "tags": "10101100000011110010110100110001001100111010000101011100101101001011011021122222121211221221222121211111111222211122211221121112221212122121121111111111111111111111111111", "positions_angstrom": [[0.142, 7.437, 11.086], [6.463, 9.793, 5.373], [8.327, 6.085, 12.281], [7.145, 3.904, 5.754], [5.896, 5.134, 12.637], [9.33, 0.718, 9.127], [5.062, 9.721, 6.211], [4.737, 3.018, 6.297], [2.286, 0.317, 6.291], [1.471, 7.931, 7.56], [6.609, 5.971, 8.646], [3.157, 4.156, 8.027], [1.324, 6.356, 11.518], [9.36, 4.881, 11.978], [1.358, 8.264, 9.106], [6.779, 2.73, 20.299], [5.326, 6.929, 8.272], [5.747, 4.28, 6.489], [2.282, 6.903, 12.672], [3.699, 2.698, 7.487], [0.488, 8.824, 10.324], [5.348, 2.344, 11.099], [3.79, 0.089, 5.655], [5.593, 4.077, 13.826], [8.681, 3.822, 6.322], [6.807, 9.943, 8.64], [9.805, 9.838, 9.868], [4.093, 8.84, 11.298], [4.597, 8.189, 6.101], [6.177, 4.528, 8.04], [0.676, 4.201, 8.666], [3.995, 2.108, 10.24], [8.748, 3.639, 7.942], [8.982, 10.395, 5.434], [0.422, 5.186, 12.214], [6.681, 5.963, 10.247], [1.889, 9.407, 7.002], [8.011, 6.479, 7.926], [9.867, 2.081, 9.824], [7.696, 0.74, 9.084], [2.178, 4.36, 9.332], [4.516, 2.015, 8.706], [5.611, 6.52, 17.248], [9.978, 0.842, 7.65], [9.97, 1.032, 6.034], [5.452, 10.163, 7.75], [8.366, 7.775, 5.611], [2.8, 3.225, 10.349], [2.732, 6.909, 7.307], [1.455, 9.634, 11.307], [0.962, 0.732, 5.427], [5.964, 2.514, 13.535], [3.341, 0.758, 10.79], [2.986, 9.96, 11.667], [9.45, 2.54, 5.675], [2.49, 1.681, 7.164], [6.31, 7.764, 12.183], [7.912, 9.303, 5.952], [5.693, 9.07, 11.448], [6.421, 9.173, 10.0], [9.066, 6.73, 6.666], [6.781, 6.247, 11.835], [4.341, 6.862, 6.962], [4.889, 5.607, 6.057], [6.214, 1.56, 12.223], [9.337, 5.275, 5.984], [9.754, 3.588, 9.206], [5.826, 10.472, 12.294], [0.046, 7.358, 6.996], [2.116, 5.725, 10.215], [9.158, 4.462, 10.425], [7.828, 9.237, 7.586], [9.582, 9.397, 23.087], [8.856, 7.355, 18.817], [3.949, 2.139, 20.824], [0.195, 0.648, 22.807], [6.914, 7.647, 24.178], [5.762, 2.397, 24.617], [4.323, 2.396, 23.098], [2.954, 9.389, 24.56], [1.482, 6.422, 20.67], [0.51, 5.898, 24.623], [1.366, 2.457, 20.491], [5.763, 5.901, 24.617], [3.951, 4.111, 14.06], [8.547, 1.128, 18.731], [6.914, 4.148, 24.183], [2.953, 5.892, 24.571], [4.457, 9.267, 20.948], [0.196, 4.146, 22.811], [9.579, 2.398, 23.09], [0.16, 6.546, 19.157], [2.917, 0.646, 22.612], [5.442, 4.146, 22.801], [2.954, 2.388, 24.576], [9.368, 6.109, 20.994], [9.581, 5.898, 23.086], [9.325, 2.568, 20.944], [0.51, 2.395, 24.627], [1.35, 10.07, 16.148], [9.403, 9.108, 20.804], [2.056, 9.265, 20.109], [3.27, 0.647, 18.754], [8.367, 4.38, 20.521], [7.808, 7.523, 20.53], [10.182, 9.613, 14.298], [1.27, 0.388, 14.126], [5.444, 7.644, 22.792], [4.325, 5.894, 23.097], [2.92, 7.634, 22.611], [8.201, 2.401, 24.555], [3.179, 7.544, 20.514], [3.284, 7.996, 15.929], [0.598, 5.642, 17.413], [1.662, 7.643, 24.196], [1.661, 4.142, 24.203], [8.17, 4.147, 22.598], [2.872, 10.217, 13.264], [6.913, 5.01, 16.955], [8.17, 0.652, 22.598], [6.911, 0.648, 24.181], [0.097, 4.468, 19.64], [5.331, 9.96, 19.276], [8.201, 9.398, 24.548], [10.266, 2.38, 19.173], [8.987, 9.383, 16.768], [2.393, 0.789, 20.603], [2.918, 4.135, 22.619], [0.511, 9.395, 24.624], [4.327, 9.394, 23.089], [7.093, 9.144, 19.46], [1.663, 0.644, 24.199], [2.725, 7.156, 18.467], [0.198, 7.648, 22.802], [2.118, 4.436, 20.647], [5.762, 9.397, 24.61], [8.202, 5.901, 24.55], [6.003, 3.514, 17.809], [8.172, 7.645, 22.595], [4.319, 8.878, 18.077], [6.937, 5.776, 20.198], [5.44, 0.648, 22.796], [2.242, 9.442, 18.047], [9.359, 9.621, 18.882], [0.268, 7.39, 15.467], [7.17, 2.299, 18.779], [9.066, 1.985, 13.159], [8.34, 3.73, 18.517], [8.826, 4.99, 16.153], [0.472, 8.438, 18.137], [6.286, 4.558, 15.192], [2.944, 4.292, 18.975], [4.166, 2.7, 18.639], [2.094, 2.163, 14.501], [7.815, 1.53, 11.972], [3.884, 6.895, 17.084], [0.544, 0.469, 18.943], [3.405, 2.846, 16.562], [1.222, 4.551, 15.092], [3.985, 5.818, 21.02], [2.776, 3.506, 15.214], [10.445, 4.51, 16.39], [8.724, 1.603, 14.664], [9.028, 3.742, 13.076], [10.357, 8.987, 15.867], [0.095, 3.022, 17.155], [5.893, 1.142, 18.358], [3.323, 5.544, 16.254], [2.068, 6.617, 14.695], [0.127, 1.349, 12.793]]}, "structure_after_r2SCAN": {"cell_angstrom": [10.5, 10.5, 30.0], "elements": "O O O O O Si Si O Si Si Si O Si Si O O O Si O Si Si O O Si Si Si O O O O O Si O O O O O O O O Si O O O Si O O O O O O O O Si O O O Si Si O Si Si Si O Si O Si O O O O O Hf O O O Hf O Hf O O O O O O O Hf O O O Hf Hf O O O O Hf O O O O O O Hf Hf O Hf O Hf O O Hf O O Hf Hf O O Hf O Hf O Hf O Hf O Hf O O Hf O Hf O O Hf O O O O O O O Hf Hf O V V O O O O O Lu O O V O O O O V V O O V O O O Lu O", "tags": "10101100000011110010110100110001001100111010000101011100101101001011011021122222121211221221222121211111111222211122211221121112221212122121121111111111111111111111111111", "positions_angstrom": [[0.138, 7.434, 11.086], [6.463, 9.793, 5.373], [8.33, 6.103, 12.291], [7.145, 3.904, 5.754], [5.935, 5.029, 12.537], [9.328, 0.728, 9.129], [5.062, 9.721, 6.211], [4.737, 3.018, 6.297], [2.286, 0.317, 6.291], [1.471, 7.931, 7.56], [6.609, 5.971, 8.646], [3.157, 4.156, 8.027], [1.309, 6.344, 11.527], [9.338, 4.88, 11.957], [1.356, 8.27, 9.108], [7.055, 2.53, 20.164], [5.326, 6.929, 8.272], [5.747, 4.28, 6.489], [2.266, 6.89, 12.686], [3.699, 2.698, 7.487], [0.481, 8.823, 10.325], [5.372, 2.25, 11.096], [3.79, 0.089, 5.655], [5.644, 3.99, 13.743], [8.681, 3.822, 6.322], [6.807, 9.943, 8.64], [9.807, 9.85, 9.873], [4.072, 8.82, 11.214], [4.597, 8.189, 6.101], [6.177, 4.528, 8.04], [0.676, 4.201, 8.666], [4.003, 2.095, 10.239], [8.748, 3.639, 7.942], [8.982, 10.395, 5.434], [0.398, 5.174, 12.202], [6.708, 5.959, 10.233], [1.889, 9.407, 7.002], [8.011, 6.479, 7.926], [9.861, 2.093, 9.825], [7.692, 0.744, 9.078], [2.181, 4.355, 9.337], [4.516, 2.015, 8.706], [5.731, 6.293, 17.246], [9.978, 0.842, 7.65], [9.97, 1.032, 6.034], [5.452, 10.163, 7.75], [8.366, 7.775, 5.611], [2.832, 3.236, 10.357], [2.732, 6.909, 7.307], [1.445, 9.618, 11.328], [0.962, 0.732, 5.427], [6.043, 2.429, 13.514], [3.311, 0.744, 10.733], [2.988, 9.951, 11.626], [9.45, 2.54, 5.675], [2.49, 1.681, 7.164], [6.24, 7.697, 12.173], [7.912, 9.303, 5.952], [5.671, 9.016, 11.422], [6.442, 9.152, 9.997], [9.066, 6.73, 6.666], [6.787, 6.21, 11.819], [4.341, 6.862, 6.962], [4.889, 5.607, 6.057], [6.256, 1.464, 12.211], [9.337, 5.275, 5.984], [9.752, 3.599, 9.203], [5.812, 10.394, 12.297], [0.046, 7.358, 6.996], [2.106, 5.719, 10.223], [9.139, 4.492, 10.396], [7.828, 9.237, 7.586], [9.918, 9.28, 23.0], [9.235, 7.35, 18.799], [4.434, 1.687, 20.533], [0.531, 0.53, 22.721], [7.25, 7.529, 24.092], [6.098, 2.28, 24.531], [4.659, 2.278, 23.011], [3.29, 9.271, 24.473], [1.84, 6.306, 20.652], [0.846, 5.78, 24.537], [1.868, 2.363, 20.388], [6.099, 5.783, 24.531], [3.994, 3.971, 13.902], [8.934, 1.074, 18.655], [7.25, 4.03, 24.097], [3.289, 5.774, 24.485], [4.637, 9.26, 20.936], [0.532, 4.028, 22.724], [9.915, 2.28, 23.003], [0.518, 6.402, 19.136], [3.253, 0.528, 22.526], [5.778, 4.028, 22.715], [3.29, 2.27, 24.49], [9.667, 5.843, 20.831], [9.917, 5.78, 23.0], [9.706, 2.608, 20.84], [0.846, 2.277, 24.54], [1.526, 10.021, 16.041], [9.741, 9.031, 20.785], [2.306, 9.068, 19.924], [3.588, 0.386, 18.488], [8.369, 4.247, 20.485], [8.16, 7.442, 20.46], [10.222, 9.689, 14.329], [1.328, 0.378, 14.086], [5.78, 7.526, 22.705], [4.661, 5.776, 23.01], [3.256, 7.516, 22.525], [8.537, 2.284, 24.469], [3.529, 7.467, 20.409], [3.38, 7.966, 16.164], [0.604, 5.651, 17.254], [1.998, 7.525, 24.11], [1.997, 4.025, 24.116], [8.506, 4.03, 22.512], [2.944, 10.226, 13.221], [7.107, 4.861, 16.807], [8.506, 0.534, 22.512], [7.247, 0.53, 24.094], [0.801, 4.38, 19.381], [5.581, 9.866, 19.289], [8.537, 9.28, 24.461], [10.684, 2.399, 19.151], [9.156, 9.408, 16.836], [2.734, 0.571, 20.458], [3.254, 4.018, 22.532], [0.847, 9.278, 24.538], [4.663, 9.276, 23.003], [7.322, 9.059, 19.558], [1.999, 0.526, 24.112], [2.81, 6.79, 18.44], [0.534, 7.53, 22.716], [2.618, 4.368, 20.5], [6.098, 9.28, 24.524], [8.538, 5.784, 24.464], [6.384, 3.25, 17.563], [8.508, 7.528, 22.509], [4.55, 8.408, 18.45], [7.144, 5.763, 20.146], [5.776, 0.53, 22.709], [2.567, 9.222, 17.832], [9.768, 9.584, 18.883], [0.286, 7.4, 15.371], [7.536, 2.128, 18.633], [9.107, 1.957, 13.119], [8.64, 3.692, 18.513], [8.93, 4.807, 15.948], [0.747, 8.403, 17.952], [6.308, 4.546, 15.089], [3.633, 4.159, 18.923], [4.534, 2.432, 18.416], [2.078, 2.143, 14.584], [7.855, 1.387, 11.97], [4.025, 6.643, 17.15], [0.878, 0.431, 18.994], [3.619, 2.854, 16.456], [1.317, 4.58, 14.96], [4.348, 5.742, 20.942], [2.883, 3.499, 15.155], [10.576, 4.434, 16.265], [8.828, 1.626, 14.647], [8.969, 3.705, 12.996], [10.47, 8.99, 15.87], [0.334, 2.973, 17.045], [6.297, 0.926, 18.213], [3.43, 5.451, 16.098], [2.124, 6.656, 14.726], [0.185, 1.4, 12.754]]}, "run_times": ["melt and quench of 2 cells with the learned potential PET-MAD, 64 runs (170 atoms): 2,165 to 5,495 s each on 4 vCPUs (AMD EPYC, Intel Xeon).", "r²SCAN relaxation, 128 runs (170 atoms): 115 to 897 s each on 16 vCPUs (AMD EPYC, Intel Xeon).", "HSE06 single point, 4 runs (170 atoms): 672 to 1,406 s each on 16 vCPUs (AMD EPYC, Intel Xeon)."]}